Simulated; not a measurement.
{"molecule": "YH2(OH)", "what": "How dihydrido(hydroxo)yttrium ionises, takes up an electron and breaks into ions, in the gas", "formula": "H3OY", "ligands": {"OH": "hydroxo"}, "about": "Each species is calculated as one molecule in vacuum, in its lowest form found. Molecules are chosen to fill series, and some have never been made.", "series": ["The ions of MH2(OH), in the gas", "The ions of Y(OH)X2, in the gas", "The ions of YH2X, in the gas", "The ions of YH₃₋ₙ(OH)ₙ, in the gas", "Ions by the loss of H from MH2(OH), in the gas", "Ions by the loss of X from Y(OH)X2, in the gas", "Ions by the loss of H from YH2X, in the gas", "Ions by the loss of OH from MH2(OH), in the gas", "Ions by the loss of OH from Y(OH)X2, in the gas", "Ions by the loss of X from YH2X, in the gas"], "method": {"program": "PySCF 2.15.1, with density fitting. Our own code converges most of its orbitals, by direct minimisation, moves the atoms, and does some of its sums in a faster order.", "structures": "Relaxed in ωB97X-D3(BJ) and def2-TZVP (def2-SVP on C and H past 12 atoms), with core potentials beyond Kr, and with diffuse s and p functions for an anion. Differences of its forces gave the harmonic vibrations. Hirshfeld's charges and spins rest on spherical, spin-restricted Hartree–Fock atoms in their ground configurations, with fractional fillings.", "search": "A neutral's shapes, conformers and spins were searched with the learned potential OrbMol-v2, and then with DFT. Each ion was relaxed in its likely spins, first in def2-SVP, from the neutral's structure, from forms that the potential proposed and, with up to 8 atoms, from stretched and bent ones. It's the lowest form that any start reached, even if its bonds changed. Other isomers weren't searched for, and may lie lower.", "energies": "Differences of single points on those structures, with all electrons and scalar relativity (X2C), in x2c-TZVPPall with diffuse s, p and d functions (on H, x2c-TZVPall with a diffuse s). Each electronic state is the lowest found in ωB97X-D3(BJ), and the other methods start from it. Open shells are unrestricted, and so is a singlet where that was found to lower it. The main method is ωB97M-V, whose VV10 term is added after convergence, and B2GP-PLYP is a double hybrid. Each species has the spin that is lowest in ωB97M-V, unless all three other functionals put another lower. PBE0, and r²SCAN more so, tend to spread a hole or an extra electron too widely, which makes such ions too stable. An anion counts only if it holds its electron, in ωB97M-V and at its own structure, since the energy of one that doesn't depends on the basis.", "CCSD(T)": "On BHandHLYP's determinant of the same state, in x2c-QZVPPall with diffuse s to f functions (on H, x2c-TZVPPall with diffuse s and p). The empty orbitals are cut to the natural ones with fillings over about 10⁻⁴, and MP2 adds the rest. The valence is correlated, with the outer core of groups 1 to 12 and the filled d shell of groups 13 and 14. It isn't extrapolated to a complete basis.", "shared_terms": "Every method's value includes the same spin–orbit shift, from two-component X2C with Boettger's screening, in a split-valence basis, with 30% exact and 70% non-collinear Slater exchange, whose spin part is scaled where a transition metal's spin would otherwise change. In tests that scaling itself lowered a state by up to 0.14 eV (2% of an ionisation energy), and which states had it isn't recorded. The shift can also miss much of a degenerate level's lowering, which matters most in small radicals of heavy metals. Adiabatic values and thresholds are for 0 K, with the same unscaled zero-point energies. Vertical ones have none. An affinity is positive where the anion lies below the neutral.", "neutrals_whose_search_was_refined_in_PBE0-D3(BJ)_in_dft": ["YH2(OH)", "YH2", "OH"]}, "checks_against_measurements": ["On 24 measured vertical ionisation energies of transition metals' compounds (d⁰ and d¹⁰ halides and oxides, metallocenes and two carbonyls), ωB97M-V is off by a mean of 0.22 eV (2.3%), which passes the limit of 5% that was set beforehand, as do its trends. It had no case like this one, so this counts as unchecked.", "On 23 measured adiabatic ionisation energies of transition metals' compounds (small oxides, carbonyls, Cp compounds and three monofluorides), ωB97M-V is off by a mean of 0.22 eV (2.9%), which passes the limit of 5% that was set beforehand, as do its trends. It had no case like this one, so this counts as unchecked.", "On 36 measured adiabatic electron affinities of transition metals' compounds (mostly oxides and carbonyls, with only two halides), ωB97M-V is off by a mean of 0.20 eV (9.8%), which passes the limit of 12% that was set beforehand, as do its trends. It had no case like this one, so this counts as unchecked.", "On 14 measured vertical detachment energies (two thirds of them of metal halides' closed-shell anions), ωB97M-V is off by a mean of 0.13 eV (2.7%), but that is too few to judge. It gave no value for 1 more. Its mean signed error is -2.0%, and its largest is 0.22 eV. Its differences between related molecules are 17% off, and 5 of the 5 that are clearly not zero have the right sign. The other methods' mean errors are PBE0-D3(BJ) 11.1% on 14, r²SCAN-D4 15.0% on 14, B2GP-PLYP-D3(BJ) 5.4% on 14, CCSD(T) 1.2% on 14.", "On 16 measured thresholds of dissociative ionisation (of halomethanes, three hydrides and three carbonyls), ωB97M-V is off by a mean of 0.25 eV (2.1%), which passes the limit of 3% that was set beforehand, as do its trends. It had no case like this one, so this counts as unchecked.", "Vertical affinities and the other thresholds have no check of their own."], "check_of_the_search": "120 of these molecules, of up to 25 atoms, were drawn at random and calculated again from other starts, with twice the search. Of 63 main-group ones, 59 kept their ionisation energies and adiabatic affinity within 0.05 eV (about 0.5% of an ionisation energy), and in 1 a value changed by over 0.2 eV or only one search found the ion. Of 57 with a transition metal, 54 kept their ionisation energies and adiabatic affinity within 0.05 eV (about 0.5% of an ionisation energy), and in none a value changed by over 0.2 eV or only one search found the ion.", "check_in_a_second_code": "Psi4 1.11 repeated ωB97M-V's single points for 56 small molecules drawn at random, from its own first guess and with no search for the electronic state. Of 99 adiabatic ionisation energies and affinities, 88 agree within 0.02 eV (about 0.2% of an ionisation energy, or 1% of an affinity), and 9 differ by over 0.1 eV. In 8 of those Psi4's total energies are the higher, as they would be if it stopped in a higher state. The median difference is 0.3 meV. ", "doubts": ["Some of these results are doubtful; see the notes after them."], "ionisation": {"vertical_ionisation_energy": {"eV": {"ωB97M-V": 9.15, "PBE0-D3(BJ)": 8.78, "r²SCAN-D4": 8.57, "B2GP-PLYP-D3(BJ)": 8.97, "CCSD(T)": 9.15}, "agreement": "They agree on its sign, and span 0.58 eV (6% of ωB97M-V's).", "of_which_eV": {"spin–orbit": 0.0}}, "adiabatic_ionisation_energy": {"the_ion_is": "rearranged", "eV": {"ωB97M-V": 7.16, "PBE0-D3(BJ)": 6.98, "r²SCAN-D4": 6.89, "B2GP-PLYP-D3(BJ)": 6.96, "CCSD(T)": 7.1}, "agreement": "They agree on its sign, and span 0.27 eV (4% of ωB97M-V's).", "of_which_eV": {"zero-point": 0.14, "spin–orbit": 0.0}}, "the_ion's_relaxation_from_the_neutral's_structure_in_ωB97M-V_eV": -2.13, "the_orbital_that_is_emptied_in_ωB97M-V": {"percent_on": {"H 1s": 79, "Y 4d": 10, "beyond the free atoms' filled and partly filled shells": 5}, "rms_radius_Å": 2.0, "without_that_electron_it_is_a": "doublet"}, "notes": ["YH2(OH)⁺ has 1 new H–H contact at a bonding distance (0.75 Å).", "A spectrum is unlikely to show the adiabatic value, since that form is so unlike the neutral, and a barrier may lie between them.", "In the search's def2-SVP, the lowest form with the neutral's bonds is a doublet 1.7 eV higher, which may not be a minimum."]}, "attachment": {"vertical_electron_affinity": {"eV": {"ωB97M-V": 0.27, "PBE0-D3(BJ)": 0.49, "r²SCAN-D4": 0.57, "B2GP-PLYP-D3(BJ)": 0.36, "CCSD(T)": 0.35}, "agreement": "They agree on its sign, and span 0.30 eV (111% of ωB97M-V's).", "of_which_eV": {"spin–orbit": 0.0}}, "adiabatic_electron_affinity": {"eV": {"ωB97M-V": 0.53, "PBE0-D3(BJ)": 0.73, "r²SCAN-D4": 0.78, "B2GP-PLYP-D3(BJ)": 0.66, "CCSD(T)": 0.7}, "agreement": "They agree on its sign, and span 0.25 eV (47% of ωB97M-V's).", "of_which_eV": {"zero-point": 0.03, "spin–orbit": 0.0}}, "anion's_vertical_detachment_energy": {"eV": {"ωB97M-V": 0.68, "PBE0-D3(BJ)": 0.85, "r²SCAN-D4": 0.86, "B2GP-PLYP-D3(BJ)": 0.8, "CCSD(T)": 0.86}, "agreement": "They agree on its sign, and span 0.18 eV (26% of ωB97M-V's).", "of_which_eV": {"spin–orbit": 0.0}}, "the_ion's_relaxation_from_the_neutral's_structure_in_ωB97M-V_eV": -0.23, "the_extra_electron's_orbital_in_the_relaxed_anion_in_ωB97M-V": {"percent_on": {"Y 5s": 32, "Y 4d": 22, "H 1s": 6, "beyond the free atoms' filled and partly filled shells": 40}, "rms_radius_Å": 2.7, "without_that_electron_it_is_a": "singlet"}}, "breaking": {"a_threshold_is": "The least energy that an electron has to bring, for two parts at rest in their lowest forms. An ion can appear later than that, since no barrier or rate of breaking is calculated, and attachment happens only at the molecule's resonances, which aren't calculated either. A negative threshold means that the step gives out energy. To break a bond into neutrals or an ion pair, an electron usually has to excite the molecule first, which can take several eV more than the energy given. Only the breaks that are listed were calculated, and another, such as one within a ligand or the loss of H2 or HX, may need less.", "breaks": [{"parts": [{"species": "YH(OH)", "name": "hydrido(hydroxo)yttrium", "spins": {"YH(OH)": "doublet", "YH(OH)⁺": "singlet", "YH(OH)⁻": "singlet"}, "in_ωB97M-V_eV": {"adiabatic ionisation energy": 5.81, "adiabatic electron affinity": 0.77}}, {"species": "H", "name": "hydrogen atom", "spins": {"H": "doublet", "H⁺": "singlet", "H⁻": "singlet"}, "in_ωB97M-V_eV": {"adiabatic ionisation energy": 13.45, "adiabatic electron affinity": 0.76}}], "thresholds": [{"bond dissociation energy at 0 K": "YH2(OH) → YH(OH) + H", "eV": {"ωB97M-V": 3.09, "PBE0-D3(BJ)": 2.84, "r²SCAN-D4": 2.88, "B2GP-PLYP-D3(BJ)": 2.91, "CCSD(T)": 3.03}, "agreement": "They agree on its sign, and span 0.25 eV (8% of ωB97M-V's).", "of_which_eV": {"zero-point": -0.13, "spin–orbit": 0.0}}, {"dissociative ionisation": "e⁻ + YH2(OH) → YH(OH)⁺ + H + 2 e⁻", "eV": {"ωB97M-V": 8.9, "PBE0-D3(BJ)": 8.72, "r²SCAN-D4": 8.74, "B2GP-PLYP-D3(BJ)": 8.8, "CCSD(T)": 8.93}, "agreement": "They agree on its sign, and span 0.21 eV (2% of ωB97M-V's).", "of_which_eV": {"zero-point": -0.09, "spin–orbit": 0.0}, "dissociation_energy_of_YH2(OH)⁺_into_these_in_ωB97M-V_eV": 1.74}, {"dissociative ionisation": "e⁻ + YH2(OH) → YH(OH) + H⁺ + 2 e⁻", "eV": {"ωB97M-V": 16.55, "PBE0-D3(BJ)": 16.48, "r²SCAN-D4": 16.49, "B2GP-PLYP-D3(BJ)": 16.49, "CCSD(T)": 16.63}, "agreement": "They agree on its sign, and span 0.15 eV (1% of ωB97M-V's).", "of_which_eV": {"zero-point": -0.13, "spin–orbit": 0.0}, "dissociation_energy_of_YH2(OH)⁺_into_these_in_ωB97M-V_eV": 9.39}, {"dissociative attachment": "e⁻ + YH2(OH) → YH(OH)⁻ + H", "eV": {"ωB97M-V": 2.32, "PBE0-D3(BJ)": 2.13, "r²SCAN-D4": 2.25, "B2GP-PLYP-D3(BJ)": 2.14, "CCSD(T)": 2.05}, "agreement": "They agree on its sign, and span 0.27 eV (12% of ωB97M-V's).", "of_which_eV": {"zero-point": -0.16, "spin–orbit": 0.0}, "dissociation_energy_of_YH2(OH)⁻_into_these_in_ωB97M-V_eV": 2.85}, {"dissociative attachment": "e⁻ + YH2(OH) → YH(OH) + H⁻", "eV": {"ωB97M-V": 2.33, "PBE0-D3(BJ)": 2.26, "r²SCAN-D4": 2.2, "B2GP-PLYP-D3(BJ)": 2.4, "CCSD(T)": 2.31}, "agreement": "They agree on its sign, and span 0.20 eV (9% of ωB97M-V's).", "of_which_eV": {"zero-point": -0.13, "spin–orbit": 0.0}, "dissociation_energy_of_YH2(OH)⁻_into_these_in_ωB97M-V_eV": 2.86}, {"ion pair": "e⁻ + YH2(OH) → YH(OH)⁺ + H⁻ + e⁻", "eV": {"ωB97M-V": 8.14, "PBE0-D3(BJ)": 8.14, "r²SCAN-D4": 8.06, "B2GP-PLYP-D3(BJ)": 8.29, "CCSD(T)": 8.21}, "agreement": "They agree on its sign, and span 0.23 eV (3% of ωB97M-V's).", "of_which_eV": {"zero-point": -0.09, "spin–orbit": 0.0}}]}, {"parts": [{"species": "YH2", "name": "yttrium dihydride", "spins": {"YH2": "doublet", "YH2⁺": "singlet", "YH2⁻": "singlet"}, "in_ωB97M-V_eV": {"adiabatic ionisation energy": 6.14, "adiabatic electron affinity": 0.82}}, {"species": "OH", "name": "hydroxyl radical", "spins": {"OH": "doublet", "OH⁺": "triplet", "OH⁻": "singlet"}, "in_ωB97M-V_eV": {"adiabatic ionisation energy": 12.98, "adiabatic electron affinity": 1.7}}], "thresholds": [{"bond dissociation energy at 0 K": "YH2(OH) → YH2 + OH", "eV": {"ωB97M-V": 5.67, "PBE0-D3(BJ)": 5.43, "r²SCAN-D4": 5.45, "B2GP-PLYP-D3(BJ)": 5.63, "CCSD(T)": 5.72}, "agreement": "They agree on its sign, and span 0.29 eV (5% of ωB97M-V's).", "of_which_eV": {"zero-point": -0.12, "spin–orbit": 0.0}}, {"dissociative ionisation": "e⁻ + YH2(OH) → YH2⁺ + OH + 2 e⁻", "eV": {"ωB97M-V": 11.81, "PBE0-D3(BJ)": 11.65, "r²SCAN-D4": 11.68, "B2GP-PLYP-D3(BJ)": 11.83, "CCSD(T)": 11.92}, "agreement": "They agree on its sign, and span 0.27 eV (2% of ωB97M-V's).", "of_which_eV": {"zero-point": -0.09, "spin–orbit": 0.0}, "dissociation_energy_of_YH2(OH)⁺_into_these_in_ωB97M-V_eV": 4.65}, {"dissociative ionisation": "e⁻ + YH2(OH) → YH2 + OH⁺ + 2 e⁻", "eV": {"ωB97M-V": 18.64, "PBE0-D3(BJ)": 18.39, "r²SCAN-D4": 18.45, "B2GP-PLYP-D3(BJ)": 18.56, "CCSD(T)": 18.65}, "agreement": "They agree on its sign, and span 0.26 eV (1% of ωB97M-V's).", "of_which_eV": {"zero-point": -0.16, "spin–orbit": 0.0}, "dissociation_energy_of_YH2(OH)⁺_into_these_in_ωB97M-V_eV": 11.49}, {"dissociative attachment": "e⁻ + YH2(OH) → YH2⁻ + OH", "eV": {"ωB97M-V": 4.85, "PBE0-D3(BJ)": 4.66, "r²SCAN-D4": 4.58, "B2GP-PLYP-D3(BJ)": 4.81, "CCSD(T)": 4.68}, "agreement": "They agree on its sign, and span 0.27 eV (6% of ωB97M-V's).", "of_which_eV": {"zero-point": -0.16, "spin–orbit": 0.0}, "dissociation_energy_of_YH2(OH)⁻_into_these_in_ωB97M-V_eV": 5.38}, {"dissociative attachment": "e⁻ + YH2(OH) → YH2 + OH⁻", "eV": {"ωB97M-V": 3.96, "PBE0-D3(BJ)": 3.85, "r²SCAN-D4": 3.84, "B2GP-PLYP-D3(BJ)": 3.9, "CCSD(T)": 3.94}, "agreement": "They agree on its sign, and span 0.12 eV (3% of ωB97M-V's).", "of_which_eV": {"zero-point": -0.12, "spin–orbit": 0.0}, "dissociation_energy_of_YH2(OH)⁻_into_these_in_ωB97M-V_eV": 4.49}, {"ion pair": "e⁻ + YH2(OH) → YH2⁺ + OH⁻ + e⁻", "eV": {"ωB97M-V": 10.11, "PBE0-D3(BJ)": 10.07, "r²SCAN-D4": 10.06, "B2GP-PLYP-D3(BJ)": 10.09, "CCSD(T)": 10.14}, "agreement": "They agree on its sign, and span 0.08 eV (1% of ωB97M-V's).", "of_which_eV": {"zero-point": -0.09, "spin–orbit": 0.0}}]}], "notes": ["In ωB97M-V the lowest dissociative ionisation here is e⁻ + YH2(OH) → YH(OH)⁺ + H + 2 e⁻, at 8.90 eV. It's the lowest in the other methods too.", "In ωB97M-V the lowest dissociative attachment here is e⁻ + YH2(OH) → YH(OH)⁻ + H, at 2.32 eV. Another is lower in r²SCAN-D4."]}, "structures": [{"species": "YH2(OH)", "spin": "singlet", "in_ωB97X-D3(BJ)": {"parts": [{"part": "Y", "count": 1, "Hirshfeld_charge_e": 0.85}, {"part": "H", "count": 2, "distances_Å": {"Y–H": 2.018}, "Hirshfeld_charge_e": -0.28}, {"part": "OH", "count": 1, "distances_Å": {"Y–O": 1.999}, "Hirshfeld_charge_e": -0.29}], "angles_degrees": {"H–Y–H": [121], "H–Y–O": [119]}, "zero_point_energy_eV": 0.568, "harmonic_wavenumbers_cm⁻¹": "83 253 325 437 512 672 1413 1465 4000", "atoms_Å": "Y 0.000 0.000 0.000; H -0.486 0.955 -1.710; H 1.853 -0.745 0.290; O -1.327 -0.064 1.494; H -1.946 -0.079 2.219"}}, {"species": "YH2(OH)⁺", "spin": "doublet", "⟨S²⟩_in_ωB97M-V": 0.75, "starts_relaxed": {"by the learned potential": 22, "by DFT": 9}, "in_ωB97X-D3(BJ)": {"parts": [{"part": "Y", "count": 1, "Hirshfeld_charge_e": 1.03, "Hirshfeld_spin": 0.97}, {"part": "H", "count": 1, "distances_Å": {"Y–H": 2.56}, "Hirshfeld_charge_e": 0.07, "Hirshfeld_spin": 0.01}, {"part": "H", "count": 1, "distances_Å": {"Y–H": 2.516}, "Hirshfeld_charge_e": 0.08, "Hirshfeld_spin": 0.01}, {"part": "OH", "count": 1, "distances_Å": {"Y–O": 1.913}, "Hirshfeld_charge_e": -0.18, "Hirshfeld_spin": 0.01}], "angles_degrees": {"H–Y–H": [17], "H–Y–O": [76, 93]}, "zero_point_energy_eV": 0.711, "harmonic_wavenumbers_cm⁻¹": "151 285 411 429 495 740 750 3923 4281", "atoms_Å": "Y 0.000 0.000 0.000; H 1.093 2.308 0.185; H 0.676 2.383 -0.439; O -0.957 0.482 -1.584; H -1.452 0.695 -2.378"}}, {"species": "YH2(OH)⁻", "spin": "doublet", "⟨S²⟩_in_ωB97M-V": 0.75, "starts_relaxed": {"by the learned potential": 22, "by DFT": 7}, "in_ωB97X-D3(BJ)": {"parts": [{"part": "Y", "count": 1, "Hirshfeld_charge_e": -0.03, "Hirshfeld_spin": 0.95}, {"part": "H", "count": 2, "distances_Å": {"Y–H": 2.061}, "Hirshfeld_charge_e": -0.31, "Hirshfeld_spin": 0.02}, {"part": "OH", "count": 1, "distances_Å": {"Y–O": 2.035}, "Hirshfeld_charge_e": -0.35, "Hirshfeld_spin": 0.01}], "angles_degrees": {"H–Y–H": [108], "H–Y–O": [109]}, "zero_point_energy_eV": 0.54, "harmonic_wavenumbers_cm⁻¹": "186 195 353 381 467 577 1243 1284 4022", "atoms_Å": "Y 0.000 0.000 0.000; H -0.149 1.608 -1.281; H 1.970 -0.175 0.582; O -1.147 0.353 1.643; H -1.727 0.436 2.393"}}], "notes_on_the_results": {"doubts": ["In the reference determinant of CCSD(T), YH2⁻ is a mixture of spins (⟨S²⟩ is 0.41, against 0.00 for a pure singlet), which makes CCSD(T) less sure."]}, "run_times": ["ωB97X-D3(BJ) relaxations of a neutral species, with its vibrations, and its single points in four functionals and with spin–orbit coupling, and its ions at that structure, its Hartree–Fock orbitals and its dipole in small fields, in PySCF, 5 runs (1 to 5 atoms): 6 to 193 s each on 4 vCPUs (AMD EPYC).", "CCSD(T) in a quadruple-zeta basis, in PySCF, 15 runs (1 to 5 atoms): 4 to 159 s each on 4 vCPUs (AMD EPYC).", "search over the ions' shapes, conformers and spins, with the learned potential OrbMol-v2, 3 runs (3 to 5 atoms): 18 to 31 s each on 4 vCPUs (AMD EPYC).", "ωB97X-D3(BJ) relaxations of a cation, with its vibrations, and its single points in four functionals and with spin–orbit coupling, in PySCF, 5 runs (1 to 5 atoms): 4 to 257 s each on 4 vCPUs (AMD EPYC).", "ωB97X-D3(BJ) relaxations of an anion, with its vibrations, and its single points in four functionals and with spin–orbit coupling, in PySCF, 5 runs (1 to 5 atoms): 4 to 207 s each on 4 vCPUs (AMD EPYC, Intel Xeon).", "search over shapes, conformers and spins, with the learned potential OrbMol-v2 (4 atoms): 18 s on 4 vCPUs (AMD EPYC)."]}